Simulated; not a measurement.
{"property": "core-level binding energies and their shifts (XPS)", "surface": "bare Cu(111)", "species": "C4F6 (hexafluorobutadiene), adsorbed whole. 4 of its C are each bonded to 1 Cu of the surface.", "structure_from": "r²SCAN+rVV10 in our DFT code relaxed it, after a search with a learned potential. It's the lowest structure found in which the adsorbate stays whole, and its reactions, which may lead lower, weren't searched for. In that functional it lies at -0.68 eV from the clean slab and the free adsorbate.", "series": ["Core levels after adsorption of the fluorocarbons on bare Cu(111), changing the carbon frame", "Core levels after adsorption of C4F6 on the close-packed faces of bare metals, changing the metal", "Core levels after adsorption of C4F6 on the metals, nitrides and oxides that meet in selective deposition, changing the surface"], "slab": "The slab was cut from the bulk crystal, with 4 atomic layers. The lowest 2 are held at the bulk's places. Here its cell has 64 Cu, 6 F and 4 C in all, on 0.88 nm², which makes 1.14 of the added species per nm².", "definition": "A binding energy is the energy that takes one electron out of that atom's core shell, with the other electrons relaxed and the nuclei held, as in the main line of an X-ray photoelectron spectrum (XPS). It counts from the Fermi level. For a shift from a gas, the clean face's work function is added. A shift is this line less the other, so that a positive one is a higher binding energy. Its initial-state part is the change in the depth of the shell's Kohn–Sham level without a hole, and its final-state part is the rest, which is negative where the hole is better screened. Satellites, multiplets and vibrations are left out.", "method": "Plane-wave PAW DFT in VASP 6.6.1, in r²SCAN, RPBE and PBEsol, all on that one structure, with a cutoff of 450 eV, real-space projectors, Gaussian smearing of 0.15 eV, a shifted 4×4 mesh, and the Coulomb kernel cut off across the vacuum. The PAW files are Cu, F and C. Each energy is the difference of two self-consistent total energies, with and without the hole (ΔSCF). The hole is spherical and has no spin, and the rest of the core is frozen. The runs have no spin. The electron goes to the Fermi level. Our own classical correction, for a charge and its mirror image with the calculated dipole, takes out the repulsion of the hole's periodic images. Charges are Bader's, from critic2, and count the hole's own. They're only a rough guide to a shift, since a hole makes its atom's basin swell, and the border between two atoms of one element moves easily. So a species' gain of Bader electrons overstates what the hole draws from the slab, most of all where its atom is bonded to the surface. A bond here is a distance within about 0.4 Å of the sum of two covalent radii.", "scale": "The calculation gives only differences, so each functional is made to match one measured line of each element, which no shift depends on: C 1s at 290.84 eV in CH4 gas (as given by Wang and Chong, 2025); F 1s at 694.31 eV in HF gas (as given by Beach, 1985); Cu 2p3/2 at 932.7 eV from the Fermi level in copper (as given by the X-Ray Data Booklet).", "known_errors": "Our lab check was on faces of metals, clean and with atoms or small molecules. r²SCAN missed 19 measured shifts of the substrate's own top atoms by 0.07 eV on average, or 20% of their mean size (RPBE by 0.06 eV and PBEsol by 0.06 eV), and by 0.1 at most, and had the right sign in 15 of the 15 of 0.2 eV or more. It missed 34 binding energies by 0.20 eV on average, or 0.05% (RPBE by 0.26 eV and PBEsol by 0.27 eV), and by 0.7 at most. In a change of those from one species or surface to another it missed by 0.29 eV, or 23% of the changes' mean size. That met our own marks. It had no case like this one, with such a species on this sort of substrate, so these values' errors may be larger. On the molecules by which we chose the PAW files, r²SCAN's shifts differed on average from those of all-electron PySCF, whose whole core relaxes, by 0.05 eV for C (1%; 10 molecules; 0.03 eV in the final-state part alone), 0.03 eV for F (3%; 8 molecules; 0.01 eV in the final-state part alone) and 0.09 eV for Cu (16%; 3 molecules; 0.10 eV in the final-state part alone). In tests on Al, Cu or Ru, a line moved by 0.02 eV on average and 0.07 at most with the holes twice as far apart, at the same coverage (6 holes, in PBEsol); by 0.01 eV on average and 0.02 at most with a finer k-mesh (6 holes, in PBEsol); by 0.04 eV on average and 0.14 at most with a cutoff of 600 eV and exact projectors (6 holes, in r²SCAN). At the top of a tall species the holes' distance moved one by 0.11 eV. No thicker slab of a metal was tested. No shift of a surface species from a free molecule was checked against measurements, and such a one also has the error of the face's vacuum level. The lines are for this coverage, and include the field of the species in the other cells. In three PBEsol tests outside metals, a quarter of the coverage moved a line by 0.14 to 0.37 eV, or 14 to 27% of the species' change to the vacuum level. A line also depends on its structure: bonds 0.02 Å shorter moved one molecule's Hf 4f by 0.22 eV.", "substrate": {"about": "Its own lines are of a hole in a supercell of 64 atoms of the bulk crystal, at the slab's calculated lattice. The scales' crystals have lattices of their own, so even a pure metal's line can differ a little from the one that sets its scale.", "binding_energy_eV": {"Cu 2p3/2": {"r²SCAN": 932.8, "RPBE": 932.81, "PBEsol": 932.81}}, "clean_face's_work_function_eV": {"r²SCAN": 4.85, "RPBE": 4.61, "PBEsol": 4.92}, "work_function_with_the_species_in_r²SCAN_eV": 5.44}, "lines": [{"line": "C 1s", "atom": "C1", "which_is": "C in C4F6, bonded to 2 F and C, and to Cu of the surface", "atoms_like_it_with_itself": 2, "bond_lengths_ang": {"F": [1.36, 1.38], "C": [1.5], "surface Cu": [2.03]}, "height_over_the_clean_face's_outermost_heavy_atom_ang": 2.1, "binding_energy_eV": {"r²SCAN": 287.5, "RPBE": 287.44, "PBEsol": 287.58}, "shifts": [{"from": "free C4F6's C bonded to 2 F and C", "eV": {"r²SCAN": -3.74, "RPBE": -3.66, "PBEsol": -3.46}, "initial-state_part_in_r²SCAN_eV": -0.71, "final-state_part_in_r²SCAN_eV": -3.03}], "in_r²SCAN": {"bader_charge_without_and_with_the_hole_e": [1.04, 0.25], "species'_gain_of_bader_electrons_with_the_hole": 0.77, "correction_for_the_hole's_images_already_included_eV": -0.02}}, {"line": "F 1s", "atom": "F2", "which_is": "F in C4F6, bonded to C", "atoms_like_it_with_itself": 4, "bond_lengths_ang": {"C": [1.36]}, "height_over_the_clean_face's_outermost_heavy_atom_ang": 2.9, "binding_energy_eV": {"r²SCAN": 685.8, "RPBE": 685.83, "PBEsol": 685.86}, "shifts": [{"from": "free C4F6's F bonded to C (the mean of 4 such atoms, at 694.78 eV in r²SCAN)", "eV": {"r²SCAN": -4.12, "RPBE": -4.13, "PBEsol": -3.97}, "initial-state_part_in_r²SCAN_eV": -1.51, "final-state_part_in_r²SCAN_eV": -2.61}], "in_r²SCAN": {"bader_charge_without_and_with_the_hole_e": [-0.66, 0.03], "species'_gain_of_bader_electrons_with_the_hole": 0.62, "range_of_the_like_atoms'_initial-state_shifts_from_this_one_eV": [-0.01, 0.17], "correction_for_the_hole's_images_already_included_eV": -0.08}}, {"line": "F 1s", "atom": "F3", "which_is": "F in C4F6, bonded to C", "atoms_like_it_with_itself": 2, "bond_lengths_ang": {"C": [1.35]}, "height_over_the_clean_face's_outermost_heavy_atom_ang": 2.4, "binding_energy_eV": {"r²SCAN": 686.64, "RPBE": 686.58, "PBEsol": 686.61}, "shifts": [{"from": "free C4F6's F bonded to C (the mean of 2 such atoms, at 693.71 eV in r²SCAN)", "eV": {"r²SCAN": -2.22, "RPBE": -2.33, "PBEsol": -2.17}, "initial-state_part_in_r²SCAN_eV": 0.42, "final-state_part_in_r²SCAN_eV": -2.64}], "in_r²SCAN": {"bader_charge_without_and_with_the_hole_e": [-0.67, 0.01], "species'_gain_of_bader_electrons_with_the_hole": 0.6, "correction_for_the_hole's_images_already_included_eV": -0.03}}, {"line": "C 1s", "atom": "C4", "which_is": "C in C4F6, bonded to F and 2 C, and to Cu of the surface", "atoms_like_it_with_itself": 2, "bond_lengths_ang": {"F": [1.35], "C": [1.37, 1.5], "surface Cu": [2.42]}, "height_over_the_clean_face's_outermost_heavy_atom_ang": 2.3, "binding_energy_eV": {"r²SCAN": 286.25, "RPBE": 286.16, "PBEsol": 286.29}, "shifts": [{"from": "free C4F6's C bonded to 2 C and F", "eV": {"r²SCAN": -3.07, "RPBE": -3.08, "PBEsol": -2.89}, "initial-state_part_in_r²SCAN_eV": 0.3, "final-state_part_in_r²SCAN_eV": -3.37}], "in_r²SCAN": {"bader_charge_without_and_with_the_hole_e": [0.57, -0.53], "species'_gain_of_bader_electrons_with_the_hole": 0.78, "correction_for_the_hole's_images_already_included_eV": -0.01}}, {"line": "Cu 2p3/2", "atom": "Cu5", "which_is": "surface Cu bonded to 9 Cu, and to 2 C of the species", "atoms_like_it_with_itself": 1, "bond_lengths_ang": {"Cu": "2.47 to 2.57", "species C": [2.42, 2.44]}, "height_over_the_clean_face's_outermost_heavy_atom_ang": 0.0, "binding_energy_eV": {"r²SCAN": 932.7, "RPBE": 932.69, "PBEsol": 932.7}, "shifts": [{"from": "the substrate's own line", "eV": {"r²SCAN": -0.1, "RPBE": -0.12, "PBEsol": -0.12}, "initial-state_part_in_r²SCAN_eV": -0.21, "final-state_part_in_r²SCAN_eV": 0.11}], "in_r²SCAN": {"bader_charge_without_and_with_the_hole_e": [0.08, 0.58], "correction_for_the_hole's_images_already_included_eV": 0.0}}, {"line": "Cu 2p3/2", "atom": "Cu6", "which_is": "surface Cu bonded to 9 Cu, and to C of the species", "atoms_like_it_with_itself": 2, "bond_lengths_ang": {"Cu": "2.52 to 2.61", "species C": [2.03]}, "height_over_the_clean_face's_outermost_heavy_atom_ang": 0.2, "binding_energy_eV": {"r²SCAN": 932.82, "RPBE": 932.84, "PBEsol": 932.85}, "shifts": [{"from": "the substrate's own line", "eV": {"r²SCAN": 0.02, "RPBE": 0.03, "PBEsol": 0.04}, "initial-state_part_in_r²SCAN_eV": 0.28, "final-state_part_in_r²SCAN_eV": -0.26}], "in_r²SCAN": {"bader_charge_without_and_with_the_hole_e": [0.1, 0.59], "correction_for_the_hole's_images_already_included_eV": 0.0}}], "agreement_of_the_functionals": {"shifts_whose_sign_they_agree_on": 4, "shifts_whose_sign_they_disagree_on": 0, "other_shifts_within_0.1_eV_of_zero_in_one_or_more": 2, "their_mean_span": "0.14 eV, or 6% of the shifts' mean size"}, "clean_face's_top_atoms'_binding_energies_in_r²SCAN_eV": ["Cu bonded to 9 Cu, 0.0 Å deep: 932.48", "Cu bonded to 12 Cu, 2.0 Å deep: 932.77"], "structure": {"about": "In Å, with z along the outward normal. The atoms with lines are numbered, and the rest of the species and the slab's nearest atoms follow.", "cell_ang": [[10.07, 0.0, 0.0], [-5.035, 8.721, 0.0], [0.0, 0.0, 20.0]], "atoms": ["C1 0.00 0.00 0.00", "F2 4.83 0.17 0.84", "F3 2.60 1.44 0.34", "C4 2.59 0.09 0.22", "Cu5 2.00 -0.22 -2.11", "Cu6 4.51 -0.22 -1.95", "F -0.87 -0.64 0.83", "F -0.03 1.34 0.36", "C 1.38 -0.55 0.22", "F 1.36 -1.89 0.34", "C 3.96 -0.45 -0.01", "F 3.98 -1.79 0.33", "Cu -0.51 -0.21 -1.95", "Cu 0.75 0.50 -4.12", "Cu 3.27 0.50 -4.11", "Cu 2.01 -1.67 -4.13", "Cu 7.04 -0.22 -2.09", "Cu 5.78 1.97 -2.11", "Cu 5.80 -2.40 -2.11", "Cu 0.74 -2.45 -2.14", "Cu 3.27 -2.45 -2.15", "Cu 3.27 2.01 -2.14", "Cu 0.74 2.01 -2.15", "Cu 5.77 0.49 -4.10", "Cu 4.53 -1.66 -4.12", "Cu 8.28 1.97 -2.11", "Cu -0.51 -1.65 -4.12", "Cu 2.01 2.68 -4.15", "Cu -1.77 -2.40 -2.11"]}, "run_times": ["the ground state of a slab in VASP, in PBEsol and then RPBE and then r²SCAN (74 atoms): 2,032 s on 16 vCPUs (AMD EPYC).", "a core hole of a slab in VASP, in PBEsol and then RPBE and then r²SCAN, 6 runs (74 atoms): 1,227 to 3,081 s each on 16 vCPUs (AMD EPYC, Intel Xeon)."]}